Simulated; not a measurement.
{"series": "dissociative adsorption, as the crystal changes (reaction: B(CH₃)₃(g) → B(CH₃)₂* + CH₃*; face: (110); cover of the other sites: H; site: two bonded surface atoms)", "what_changes": "the crystal", "about": "These values are gathered from the members' own records, and the series may have further members that aren't given here. A pair of members is compared in the methods that have both. The methods disagree on it if two put it in opposite orders, each by more than any stated margin, and it's otherwise too close to tell if one is within that margin. Signs are counted likewise. A percentage is null where the mean size is within the margin. Agreement between methods doesn't show that they're right.", "quantities": [{"quantity": "the barrier from the lowest earlier minimum on the surface to the saddle, in eV", "methods_and_checks": [{"for": ["Ge, at two bonded surface atoms (bare Ge and bare Ge)", "Si, at two bonded surface atoms (bare Si and bare Si)"], "about": "Plane-wave PAW DFT on slabs in the DFT code, with no zero-point terms. A learned potential proposed the structures, r²SCAN+rVV10 converged them, and any other method is a single point on those. This sort of step missed our check against measurements. Against 3 measured activation energies of hydrides' and HCl's sticking on Si(001) and Ge(001), with zero-point terms added and the lowest of our mechanisms for each, r²SCAN+rVV10 was off by 0.33 eV on average (98% of their mean size), and too low in each. On the same structures the error was 0.26 eV (77%) in HSE06-D3(BJ), 0.21 eV (62%) in rev-vdW-DF2, 0.19 eV (57%) in RPBE. An apparent activation energy of sticking is only a rough measure of the saddle's energy from the gas. RPBE has no dispersion term, so can put a state that dispersion binds, as it does a large adsorbed molecule, far too high. The methods' agreement is therefore also counted without it. A value “on a cluster” is a hybrid's on the slab, corrected to the named method on a cluster that is cut from it, and so isn't independent of that hybrid's."}, {"for": ["diamond, at two bonded surface atoms (bare C and bare C)"], "about": "Plane-wave PAW DFT on slabs in the DFT code, with no zero-point terms. A learned potential proposed the structures, r²SCAN+rVV10 converged them, and any other method is a single point on those. This sort of step missed our check against measurements. Against 3 measured activation energies of hydrides' and HCl's sticking on Si(001) and Ge(001), with zero-point terms added and the lowest of our mechanisms for each, r²SCAN+rVV10 was off by 0.33 eV on average (98% of their mean size), and too low in each. On the same structures the error was 0.26 eV (77%) in HSE06-D3(BJ), 0.21 eV (62%) in rev-vdW-DF2, 0.19 eV (57%) in RPBE. An apparent activation energy of sticking is only a rough measure of the saddle's energy from the gas. RPBE has no dispersion term, so can put a state that dispersion binds, as it does a large adsorbed molecule, far too high. The methods' agreement is therefore also counted without it."}], "members": [{"member": "Ge, at two bonded surface atoms (bare Ge and bare Ge)", "r²SCAN+rVV10": 0.69, "HSE06-D3(BJ)": 0.76, "rev-vdW-DF2": 0.86, "RPBE": 1.21, "ωB97M-V on a cluster": 0.86}, {"member": "Si, at two bonded surface atoms (bare Si and bare Si)", "r²SCAN+rVV10": 0.22, "CCSD(T) on a cluster": 0.31, "HSE06-D3(BJ)": 0.26, "rev-vdW-DF2": 0.29, "RPBE": 0.58, "ωB97M-V on a cluster": 0.3}, {"member": "diamond, at two bonded surface atoms (bare C and bare C)", "note": "Its own record lists a doubt.", "r²SCAN+rVV10": 1.29, "HSE06-D3(BJ)": 1.24, "rev-vdW-DF2": 1.21, "RPBE": 1.94, "ωB97M-V": 1.14}], "agreement": {"margin": 0.03, "all methods but RPBE and ωB97M-V on a cluster and CCSD(T) on a cluster": {"on_each_member's_sign": {"agree": 3, "disagree": 0}, "on_each_pair's_order": {"agree": 3, "disagree": 0}}, "all methods": {"on_each_member's_sign": {"agree": 3, "disagree": 0}, "on_each_pair's_order": {"agree": 3, "disagree": 0}}, "HSE06-D3(BJ) against r²SCAN+rVV10": {"on_each_member's_sign": {"agree": 3, "disagree": 0}, "on_each_pair's_order": {"agree": 3, "disagree": 0}, "mean_difference": 0.02, "mean_absolute_difference_as_percent_of_the_mean_size": 7.3, "mean_absolute_difference_in_changes_between_members_as_percent_of_their_mean_size": 11.2}, "rev-vdW-DF2 against r²SCAN+rVV10": {"on_each_member's_sign": {"agree": 3, "disagree": 0}, "on_each_pair's_order": {"agree": 3, "disagree": 0}, "mean_difference": 0.0533, "mean_absolute_difference_as_percent_of_the_mean_size": 14.5, "mean_absolute_difference_in_changes_between_members_as_percent_of_their_mean_size": 23.4}, "RPBE against r²SCAN+rVV10": {"on_each_member's_sign": {"agree": 3, "disagree": 0}, "on_each_pair's_order": {"agree": 3, "disagree": 0}, "mean_difference": 0.51, "mean_absolute_difference_as_percent_of_the_mean_size": 69.5, "mean_absolute_difference_in_changes_between_members_as_percent_of_their_mean_size": 27.1}, "ωB97M-V on a cluster against r²SCAN+rVV10": {"on_each_member's_sign": {"agree": 2, "disagree": 0}, "on_each_pair's_order": {"agree": 1, "disagree": 0}, "mean_difference": 0.125, "mean_absolute_difference_as_percent_of_the_mean_size": 27.5, "mean_absolute_difference_in_changes_between_members_as_percent_of_their_mean_size": 19.1}}}, {"quantity": "the largest rise on the whole way from the reactants to the products, any desorption included, in eV", "methods_and_checks": [{"for": ["Ge, at two bonded surface atoms (bare Ge and bare Ge)", "Si, at two bonded surface atoms (bare Si and bare Si)"], "about": "Plane-wave PAW DFT on slabs in the DFT code, with no zero-point terms. A learned potential proposed the structures, r²SCAN+rVV10 converged them, and any other method is a single point on those. This sort of step missed our check against measurements. Against 3 measured activation energies of hydrides' and HCl's sticking on Si(001) and Ge(001), with zero-point terms added and the lowest of our mechanisms for each, r²SCAN+rVV10 was off by 0.33 eV on average (98% of their mean size), and too low in each. On the same structures the error was 0.26 eV (77%) in HSE06-D3(BJ), 0.21 eV (62%) in rev-vdW-DF2, 0.19 eV (57%) in RPBE. An apparent activation energy of sticking is only a rough measure of the saddle's energy from the gas. RPBE has no dispersion term, so can put a state that dispersion binds, as it does a large adsorbed molecule, far too high. The methods' agreement is therefore also counted without it. A value “on a cluster” is a hybrid's on the slab, corrected to the named method on a cluster that is cut from it, and so isn't independent of that hybrid's."}, {"for": ["diamond, at two bonded surface atoms (bare C and bare C)"], "about": "Plane-wave PAW DFT on slabs in the DFT code, with no zero-point terms. A learned potential proposed the structures, r²SCAN+rVV10 converged them, and any other method is a single point on those. This sort of step missed our check against measurements. Against 3 measured activation energies of hydrides' and HCl's sticking on Si(001) and Ge(001), with zero-point terms added and the lowest of our mechanisms for each, r²SCAN+rVV10 was off by 0.33 eV on average (98% of their mean size), and too low in each. On the same structures the error was 0.26 eV (77%) in HSE06-D3(BJ), 0.21 eV (62%) in rev-vdW-DF2, 0.19 eV (57%) in RPBE. An apparent activation energy of sticking is only a rough measure of the saddle's energy from the gas. RPBE has no dispersion term, so can put a state that dispersion binds, as it does a large adsorbed molecule, far too high. The methods' agreement is therefore also counted without it."}], "members": [{"member": "Ge, at two bonded surface atoms (bare Ge and bare Ge)", "r²SCAN+rVV10": 0.69, "HSE06-D3(BJ)": 0.76, "rev-vdW-DF2": 0.86, "RPBE": 1.46, "ωB97M-V on a cluster": 0.86}, {"member": "Si, at two bonded surface atoms (bare Si and bare Si)", "r²SCAN+rVV10": 0.22, "CCSD(T) on a cluster": 0.31, "HSE06-D3(BJ)": 0.26, "rev-vdW-DF2": 0.29, "RPBE": 0.8, "ωB97M-V on a cluster": 0.3}, {"member": "diamond, at two bonded surface atoms (bare C and bare C)", "note": "Its own record lists a doubt.", "r²SCAN+rVV10": 1.29, "HSE06-D3(BJ)": 1.24, "rev-vdW-DF2": 1.21, "RPBE": 2.22, "ωB97M-V": 1.14}], "agreement": {"margin": 0.03, "all methods but RPBE and ωB97M-V on a cluster and CCSD(T) on a cluster": {"on_each_member's_sign": {"agree": 3, "disagree": 0}, "on_each_pair's_order": {"agree": 3, "disagree": 0}}, "all methods": {"on_each_member's_sign": {"agree": 3, "disagree": 0}, "on_each_pair's_order": {"agree": 3, "disagree": 0}}, "HSE06-D3(BJ) against r²SCAN+rVV10": {"on_each_member's_sign": {"agree": 3, "disagree": 0}, "on_each_pair's_order": {"agree": 3, "disagree": 0}, "mean_difference": 0.02, "mean_absolute_difference_as_percent_of_the_mean_size": 7.3, "mean_absolute_difference_in_changes_between_members_as_percent_of_their_mean_size": 11.2}, "rev-vdW-DF2 against r²SCAN+rVV10": {"on_each_member's_sign": {"agree": 3, "disagree": 0}, "on_each_pair's_order": {"agree": 3, "disagree": 0}, "mean_difference": 0.0533, "mean_absolute_difference_as_percent_of_the_mean_size": 14.5, "mean_absolute_difference_in_changes_between_members_as_percent_of_their_mean_size": 23.4}, "RPBE against r²SCAN+rVV10": {"on_each_member's_sign": {"agree": 3, "disagree": 0}, "on_each_pair's_order": {"agree": 3, "disagree": 0}, "mean_difference": 0.76, "mean_absolute_difference_as_percent_of_the_mean_size": 103.6, "mean_absolute_difference_in_changes_between_members_as_percent_of_their_mean_size": 32.7}, "ωB97M-V on a cluster against r²SCAN+rVV10": {"on_each_member's_sign": {"agree": 2, "disagree": 0}, "on_each_pair's_order": {"agree": 1, "disagree": 0}, "mean_difference": 0.125, "mean_absolute_difference_as_percent_of_the_mean_size": 27.5, "mean_absolute_difference_in_changes_between_members_as_percent_of_their_mean_size": 19.1}}}, {"quantity": "the saddle's energy from the gas, in eV", "methods_and_checks": [{"for": ["Ge, at two bonded surface atoms (bare Ge and bare Ge)", "Si, at two bonded surface atoms (bare Si and bare Si)"], "about": "Plane-wave PAW DFT on slabs in the DFT code, with no zero-point terms. A learned potential proposed the structures, r²SCAN+rVV10 converged them, and any other method is a single point on those. This sort of step missed our check against measurements. Against 3 measured activation energies of hydrides' and HCl's sticking on Si(001) and Ge(001), with zero-point terms added and the lowest of our mechanisms for each, r²SCAN+rVV10 was off by 0.33 eV on average (98% of their mean size), and too low in each. On the same structures the error was 0.26 eV (77%) in HSE06-D3(BJ), 0.21 eV (62%) in rev-vdW-DF2, 0.19 eV (57%) in RPBE. An apparent activation energy of sticking is only a rough measure of the saddle's energy from the gas. RPBE has no dispersion term, so can put a state that dispersion binds, as it does a large adsorbed molecule, far too high. The methods' agreement is therefore also counted without it. A value “on a cluster” is a hybrid's on the slab, corrected to the named method on a cluster that is cut from it, and so isn't independent of that hybrid's."}, {"for": ["diamond, at two bonded surface atoms (bare C and bare C)"], "about": "Plane-wave PAW DFT on slabs in the DFT code, with no zero-point terms. A learned potential proposed the structures, r²SCAN+rVV10 converged them, and any other method is a single point on those. This sort of step missed our check against measurements. Against 3 measured activation energies of hydrides' and HCl's sticking on Si(001) and Ge(001), with zero-point terms added and the lowest of our mechanisms for each, r²SCAN+rVV10 was off by 0.33 eV on average (98% of their mean size), and too low in each. On the same structures the error was 0.26 eV (77%) in HSE06-D3(BJ), 0.21 eV (62%) in rev-vdW-DF2, 0.19 eV (57%) in RPBE. An apparent activation energy of sticking is only a rough measure of the saddle's energy from the gas. RPBE has no dispersion term, so can put a state that dispersion binds, as it does a large adsorbed molecule, far too high. The methods' agreement is therefore also counted without it."}], "members": [{"member": "Ge, at two bonded surface atoms (bare Ge and bare Ge)", "r²SCAN+rVV10": 0.33, "HSE06-D3(BJ)": 0.3, "rev-vdW-DF2": 0.53, "RPBE": 1.46, "ωB97M-V on a cluster": 0.41}, {"member": "Si, at two bonded surface atoms (bare Si and bare Si)", "r²SCAN+rVV10": -0.11, "CCSD(T) on a cluster": -0.06, "HSE06-D3(BJ)": -0.17, "rev-vdW-DF2": -0.06, "RPBE": 0.8, "ωB97M-V on a cluster": -0.08}, {"member": "diamond, at two bonded surface atoms (bare C and bare C)", "note": "Its own record lists a doubt.", "r²SCAN+rVV10": 0.86, "HSE06-D3(BJ)": 0.8, "rev-vdW-DF2": 0.79, "RPBE": 2.22, "ωB97M-V": 0.61}], "agreement": {"margin": 0.03, "all methods but RPBE and ωB97M-V on a cluster and CCSD(T) on a cluster": {"on_each_member's_sign": {"agree": 3, "disagree": 0}, "on_each_pair's_order": {"agree": 3, "disagree": 0}}, "all methods": {"on_each_member's_sign": {"agree": 2, "disagree": 1}, "on_each_pair's_order": {"agree": 3, "disagree": 0}}, "HSE06-D3(BJ) against r²SCAN+rVV10": {"on_each_member's_sign": {"agree": 3, "disagree": 0}, "on_each_pair's_order": {"agree": 3, "disagree": 0}, "mean_difference": -0.05, "mean_absolute_difference_as_percent_of_the_mean_size": 11.5, "mean_absolute_difference_in_changes_between_members_as_percent_of_their_mean_size": 3.1}, "rev-vdW-DF2 against r²SCAN+rVV10": {"on_each_member's_sign": {"agree": 3, "disagree": 0}, "on_each_pair's_order": {"agree": 3, "disagree": 0}, "mean_difference": 0.06, "mean_absolute_difference_as_percent_of_the_mean_size": 24.6, "mean_absolute_difference_in_changes_between_members_as_percent_of_their_mean_size": 27.8}, "RPBE against r²SCAN+rVV10": {"on_each_member's_sign": {"agree": 2, "disagree": 1}, "on_each_pair's_order": {"agree": 3, "disagree": 0}, "mean_difference": 1.13, "mean_absolute_difference_as_percent_of_the_mean_size": 261.5, "mean_absolute_difference_in_changes_between_members_as_percent_of_their_mean_size": 46.4}, "ωB97M-V on a cluster against r²SCAN+rVV10": {"on_each_member's_sign": {"agree": 2, "disagree": 0}, "on_each_pair's_order": {"agree": 1, "disagree": 0}, "mean_difference": 0.055, "mean_absolute_difference_as_percent_of_the_mean_size": 25.0, "mean_absolute_difference_in_changes_between_members_as_percent_of_their_mean_size": 11.4}}}, {"quantity": "the adsorption energy, in eV", "methods_and_checks": [{"for": ["Ge, at two bonded surface atoms (bare Ge and bare Ge)", "Si, at two bonded surface atoms (bare Si and bare Si)"], "about": "Plane-wave PAW DFT on slabs in the DFT code, with no zero-point terms. A learned potential proposed the structures, r²SCAN+rVV10 converged them, and any other method is a single point on those. This sort of step missed our check against measurements. Against 3 measured activation energies of hydrides' and HCl's sticking on Si(001) and Ge(001), with zero-point terms added and the lowest of our mechanisms for each, r²SCAN+rVV10 was off by 0.33 eV on average (98% of their mean size), and too low in each. On the same structures the error was 0.26 eV (77%) in HSE06-D3(BJ), 0.21 eV (62%) in rev-vdW-DF2, 0.19 eV (57%) in RPBE. An apparent activation energy of sticking is only a rough measure of the saddle's energy from the gas. RPBE has no dispersion term, so can put a state that dispersion binds, as it does a large adsorbed molecule, far too high. The methods' agreement is therefore also counted without it. A value “on a cluster” is a hybrid's on the slab, corrected to the named method on a cluster that is cut from it, and so isn't independent of that hybrid's."}, {"for": ["diamond, at two bonded surface atoms (bare C and bare C)"], "about": "Plane-wave PAW DFT on slabs in the DFT code, with no zero-point terms. A learned potential proposed the structures, r²SCAN+rVV10 converged them, and any other method is a single point on those. This sort of step missed our check against measurements. Against 3 measured activation energies of hydrides' and HCl's sticking on Si(001) and Ge(001), with zero-point terms added and the lowest of our mechanisms for each, r²SCAN+rVV10 was off by 0.33 eV on average (98% of their mean size), and too low in each. On the same structures the error was 0.26 eV (77%) in HSE06-D3(BJ), 0.21 eV (62%) in rev-vdW-DF2, 0.19 eV (57%) in RPBE. An apparent activation energy of sticking is only a rough measure of the saddle's energy from the gas. RPBE has no dispersion term, so can put a state that dispersion binds, as it does a large adsorbed molecule, far too high. The methods' agreement is therefore also counted without it."}], "members": [{"member": "Ge, at two bonded surface atoms (bare Ge and bare Ge)", "r²SCAN+rVV10": -0.36, "HSE06-D3(BJ)": -0.46, "rev-vdW-DF2": -0.33, "RPBE": 0.25, "ωB97M-V on a cluster": -0.44}, {"member": "Si, at two bonded surface atoms (bare Si and bare Si)", "r²SCAN+rVV10": -0.33, "CCSD(T) on a cluster": -0.36, "HSE06-D3(BJ)": -0.43, "rev-vdW-DF2": -0.35, "RPBE": 0.22, "ωB97M-V on a cluster": -0.38}, {"member": "diamond, at two bonded surface atoms (bare C and bare C)", "note": "Its own record lists a doubt.", "r²SCAN+rVV10": -0.44, "HSE06-D3(BJ)": -0.43, "rev-vdW-DF2": -0.41, "RPBE": 0.28, "ωB97M-V": -0.53}], "agreement": {"margin": 0.03, "all methods but RPBE and ωB97M-V on a cluster and CCSD(T) on a cluster": {"on_each_member's_sign": {"agree": 3, "disagree": 0}, "on_each_pair's_order": {"agree": 0, "disagree": 0, "too_close_to_tell": 3}}, "all methods": {"on_each_member's_sign": {"agree": 0, "disagree": 3}, "on_each_pair's_order": {"agree": 0, "disagree": 1, "too_close_to_tell": 2}}, "HSE06-D3(BJ) against r²SCAN+rVV10": {"on_each_member's_sign": {"agree": 3, "disagree": 0}, "on_each_pair's_order": {"agree": 0, "disagree": 0, "too_close_to_tell": 3}, "mean_difference": -0.0633, "mean_absolute_difference_as_percent_of_the_mean_size": 18.6, "mean_absolute_difference_in_changes_between_members_as_percent_of_their_mean_size": 100.0}, "rev-vdW-DF2 against r²SCAN+rVV10": {"on_each_member's_sign": {"agree": 3, "disagree": 0}, "on_each_pair's_order": {"agree": 2, "disagree": 0, "too_close_to_tell": 1}, "mean_difference": 0.0133, "mean_absolute_difference_as_percent_of_the_mean_size": 7.1, "mean_absolute_difference_in_changes_between_members_as_percent_of_their_mean_size": 45.5}, "RPBE against r²SCAN+rVV10": {"on_each_member's_sign": {"agree": 0, "disagree": 3}, "on_each_pair's_order": {"agree": 0, "disagree": 1, "too_close_to_tell": 2}, "mean_difference": 0.627, "mean_absolute_difference_as_percent_of_the_mean_size": 166.4, "mean_absolute_difference_in_changes_between_members_as_percent_of_their_mean_size": 154.5}, "ωB97M-V on a cluster against r²SCAN+rVV10": {"on_each_member's_sign": {"agree": 2, "disagree": 0}, "on_each_pair's_order": {"agree": 0, "disagree": 0, "too_close_to_tell": 1}, "mean_difference": -0.065, "mean_absolute_difference_as_percent_of_the_mean_size": 18.8, "mean_absolute_difference_in_changes_between_members_as_percent_of_their_mean_size": null}}}, {"quantity": "the reaction energy, in eV", "methods_and_checks": [{"for": ["Ge, at two bonded surface atoms (bare Ge and bare Ge)", "Si, at two bonded surface atoms (bare Si and bare Si)"], "about": "Plane-wave PAW DFT on slabs in the DFT code, with no zero-point terms. A learned potential proposed the structures, r²SCAN+rVV10 converged them, and any other method is a single point on those. This sort of step missed our check against measurements. Against 3 measured activation energies of hydrides' and HCl's sticking on Si(001) and Ge(001), with zero-point terms added and the lowest of our mechanisms for each, r²SCAN+rVV10 was off by 0.33 eV on average (98% of their mean size), and too low in each. On the same structures the error was 0.26 eV (77%) in HSE06-D3(BJ), 0.21 eV (62%) in rev-vdW-DF2, 0.19 eV (57%) in RPBE. An apparent activation energy of sticking is only a rough measure of the saddle's energy from the gas. RPBE has no dispersion term, so can put a state that dispersion binds, as it does a large adsorbed molecule, far too high. The methods' agreement is therefore also counted without it. A value “on a cluster” is a hybrid's on the slab, corrected to the named method on a cluster that is cut from it, and so isn't independent of that hybrid's."}, {"for": ["diamond, at two bonded surface atoms (bare C and bare C)"], "about": "Plane-wave PAW DFT on slabs in the DFT code, with no zero-point terms. A learned potential proposed the structures, r²SCAN+rVV10 converged them, and any other method is a single point on those. This sort of step missed our check against measurements. Against 3 measured activation energies of hydrides' and HCl's sticking on Si(001) and Ge(001), with zero-point terms added and the lowest of our mechanisms for each, r²SCAN+rVV10 was off by 0.33 eV on average (98% of their mean size), and too low in each. On the same structures the error was 0.26 eV (77%) in HSE06-D3(BJ), 0.21 eV (62%) in rev-vdW-DF2, 0.19 eV (57%) in RPBE. An apparent activation energy of sticking is only a rough measure of the saddle's energy from the gas. RPBE has no dispersion term, so can put a state that dispersion binds, as it does a large adsorbed molecule, far too high. The methods' agreement is therefore also counted without it."}], "members": [{"member": "Ge, at two bonded surface atoms (bare Ge and bare Ge)", "r²SCAN+rVV10": -1.18, "HSE06-D3(BJ)": -1.29, "rev-vdW-DF2": -0.77, "RPBE": 0.01, "ωB97M-V on a cluster": -1.28}, {"member": "Si, at two bonded surface atoms (bare Si and bare Si)", "r²SCAN+rVV10": -1.97, "CCSD(T) on a cluster": -2.02, "HSE06-D3(BJ)": -2.05, "rev-vdW-DF2": -1.77, "RPBE": -0.93, "ωB97M-V on a cluster": -2.01}, {"member": "diamond, at two bonded surface atoms (bare C and bare C)", "note": "Its own record lists a doubt.", "r²SCAN+rVV10": -0.69, "HSE06-D3(BJ)": -0.9, "rev-vdW-DF2": -0.65, "RPBE": 0.92, "ωB97M-V": -1.18}], "agreement": {"margin": 0.03, "all methods but RPBE and ωB97M-V on a cluster and CCSD(T) on a cluster": {"on_each_member's_sign": {"agree": 3, "disagree": 0}, "on_each_pair's_order": {"agree": 3, "disagree": 0}}, "all methods": {"on_each_member's_sign": {"agree": 1, "disagree": 1, "too_close_to_tell": 1}, "on_each_pair's_order": {"agree": 3, "disagree": 0}}, "HSE06-D3(BJ) against r²SCAN+rVV10": {"on_each_member's_sign": {"agree": 3, "disagree": 0}, "on_each_pair's_order": {"agree": 3, "disagree": 0}, "mean_difference": -0.133, "mean_absolute_difference_as_percent_of_the_mean_size": 10.4, "mean_absolute_difference_in_changes_between_members_as_percent_of_their_mean_size": 10.2}, "rev-vdW-DF2 against r²SCAN+rVV10": {"on_each_member's_sign": {"agree": 3, "disagree": 0}, "on_each_pair's_order": {"agree": 3, "disagree": 0}, "mean_difference": 0.217, "mean_absolute_difference_as_percent_of_the_mean_size": 16.9, "mean_absolute_difference_in_changes_between_members_as_percent_of_their_mean_size": 28.9}, "RPBE against r²SCAN+rVV10": {"on_each_member's_sign": {"agree": 1, "disagree": 1, "too_close_to_tell": 1}, "on_each_pair's_order": {"agree": 3, "disagree": 0}, "mean_difference": 1.28, "mean_absolute_difference_as_percent_of_the_mean_size": 100.0, "mean_absolute_difference_in_changes_between_members_as_percent_of_their_mean_size": 44.5}, "ωB97M-V on a cluster against r²SCAN+rVV10": {"on_each_member's_sign": {"agree": 2, "disagree": 0}, "on_each_pair's_order": {"agree": 1, "disagree": 0}, "mean_difference": -0.07, "mean_absolute_difference_as_percent_of_the_mean_size": 4.4, "mean_absolute_difference_in_changes_between_members_as_percent_of_their_mean_size": 7.6}}}]}